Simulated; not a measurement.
{"formula": "TaMnFe2C", "space_group": "P4/mmm", "property": "Bader charges", "method": {"name": "r²SCAN, with Bader's analysis of the density", "program": "our DFT code", "known_error": "In our tests on over 100 crystals, our DFT code's and VASP's mean charges of an element differed by 0.01 e in the median, and by about 0.3 e at most, in perchlorates, where our DFT code's match a calculation with all the electrons."}, "notes": ["A Bader charge is not an oxidation state: in a salt it's usually smaller, and in an alloy it also counts how the atoms share the space.", "Our own script averages the atoms' charges, and gives any maximum of the density on a bond between two like atoms of a non-metal or metalloid to those atoms.", "Electrons between the atoms, as in an electride, count as an atom's unless the density has a maximum there.", "The values leave out spin–orbit coupling.", "The remaining notes are on the crystal's structure and ground state.", "r²SCAN can give a metal moments that are too large, or that the real one lacks, and can choose the wrong order."], "values": {"mean_charges_e": {"Ta": 1.08, "Mn": 0.2, "Fe": 0.07, "C": -1.41}, "mean_basin_volumes_Å3": {"Ta": 14.3, "Mn": 11.0, "Fe": 11.1, "C": 8.5}}, "structure": {"cell": {"a": 3.818, "c": 3.841}, "sites": [["Ta", "1a", 0, 0, 0], ["Mn", "1c", 0.5, 0.5, 0], ["Fe", "2e", 0, 0.5, 0.5], ["C", "1d", 0.5, 0.5, 0.5]], "relaxed_in": "r²SCAN", "starting_structure": "a calculated one from the Alexandria database"}, "ground_state": {"method": "r²SCAN", "program": "our DFT code", "energy_above_hull_meV_per_atom": 326, "magnetic_order": "antiferromagnetic"}, "run_times": {"this_property": ["Our DFT code, r²SCAN single point with Bader charges (10 atoms, 784 k-points, spin-polarised): 2.2 min on 4 vCPUs (AMD EPYC)."]}}